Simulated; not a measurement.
{"material": "amorphous Si₇₇N₁₇O₆ at 2.220 g/cm³", "family": "covalent amorphous films", "design": {"base": "Si", "second": "O", "second_percent": 6, "third": "N", "third_percent": 17, "fourth": null, "fourth_percent": 0, "packing": 89}, "nominal_atomic_percent": {"N": 17.0, "O": 6.0, "Si": 77.0}, "method": "One cell of this glass, which learned potentials quenched from the melt and DFT then relaxed. One cell's values scatter about the glass's. Springs hindered gas molecules from forming while it was hot, and where there is Si they also hinder any O from bonding to C or H. The density is an input. So fast a quench leaves far more dangling bonds than a real film has, and the composition may really crystallise or unmix. VASP then calculated the cells in r²SCAN+rVV10 at one k-point, without spin. A cell counts as relaxed if no force is over 0.15 eV/Å. A learned potential proposes how the ions follow a strain or a field, and directions in which it slides are pinned. That can leave one cell's modulus a fifth too high. The moduli are Voigt's averages, an upper bound. Neighbours are counted within 0.4 Å of the sum of their covalent radii but not across four-membered rings, and their means are over the atoms other than hydrogen. The mean bond length averages each kind of bond's median, and leaves out bonds to hydrogen. The formation energy is from the elements' crystals and molecules, whose runs had their own cutoff and k-meshes, with no correction. The electrons' responses are plain r²SCAN's. The spectrum is of independent electrons on a finer mesh, with the empty bands raised by HSE06's shift. The index is at 633 nm, from ε∞ in a finite field, with that spectrum's dispersion. A defect's absorption can pull a cell's index below √ε∞.", "check_against_measurements": {"summary": "Against measurements on deposited films, at their measured densities, this method's mean error, and its root-mean-square error in a change, were: Young's modulus 15% high and 31% (9 cases, and 4 with no value); index 31% high and 76% (10 cases, and 7 with no value); dielectric constant κ 4% low and 23% (13 cases, and 1 with no value). Over amorphous materials of all sorts, they were 1% high and 2% for 50 bond lengths, and 1% high and 13% for 53 coordination numbers. The index did no better than predicting no change. No formation energy or thermal conductivity was compared.", "properties": {"Young's modulus": {"bar": "missed, with an error in a change of 31%, against a bar of 22% and 143% for predicting no change", "least_change_taken_as_resolved": "37%"}, "dielectric constant κ": {"bar": "missed, with an error in a change of 23%, against a bar of 15% and 40% for predicting no change", "least_change_taken_as_resolved": "27%"}, "mean bond length": {"bar": "missed, with an error in a change of 2.7% among films, against a bar of 2% and 22% for predicting no change", "least_change_taken_as_resolved": "4%"}, "mean coordination number": {"bar": "missed, with an error in a change of 13% (15% among films), against a bar of 10% and 69% for predicting no change", "least_change_taken_as_resolved": "17%"}}, "failed": {"refractive index": "an error in a change of 76%, against a bar of 3.5% and 18% for predicting no change"}}, "atoms_in_the_cell": {"N": 16, "O": 6, "Si": 75}, "density_g_per_cm3": 2.22, "youngs_modulus_gpa": 99.817, "mean_coordination": 3.608, "mean_bond_length_angstrom": 2.18, "formation_energy_ev_per_atom": -0.272, "pressure_gpa": -5.056, "bulk_modulus_gpa": 53.047, "shear_modulus_gpa": 42.067, "failures": [], "structure_from_the_learned_potential": {"cubic_cell_side_angstrom": 12.198, "positions_angstrom": {"N": [[5.73, 5.097, 1.576], [4.329, 2.727, 1.059], [7.648, 6.475, 2.986], [7.04, 7.393, 0.433], [5.332, 4.425, 8.793], [10.639, 9.242, 10.301], [4.764, 6.904, 3.51], [4.908, 2.967, 6.311], [3.271, 4.793, 4.63], [4.358, 7.695, 0.941], [6.362, 8.93, 2.797], [6.369, 3.345, 11.415], [5.219, 5.908, 11.132], [0.469, 10.827, 9.009], [6.11, 4.72, 4.534], [4.594, 2.269, 3.92]], "O": [[1.151, 4.771, 9.414], [0.532, 5.321, 5.167], [7.112, 2.698, 1.77], [1.407, 2.825, 4.775], [2.038, 4.239, 6.964], [11.668, 4.424, 7.43]], "Si": [[4.675, 3.783, 4.804], [6.081, 5.764, 3.176], [1.604, 7.902, 10.41], [4.667, 8.379, 2.549], [1.256, 1.751, 3.512], [5.109, 1.441, 5.444], [7.593, 7.922, 2.007], [11.948, 11.553, 5.815], [0.093, 9.824, 10.398], [9.815, 8.443, 1.548], [6.334, 10.228, 8.277], [3.766, 1.81, 2.459], [1.482, 4.625, 0.43], [3.686, 11.806, 9.89], [10.373, 2.215, 0.795], [10.055, 8.574, 8.761], [6.096, 3.477, 7.49], [3.743, 7.389, 6.726], [8.69, 6.822, 9.43], [11.459, 5.548, 6.228], [5.172, 6.116, 8.174], [8.049, 11.479, 4.364], [1.314, 1.607, 8.428], [7.424, 8.111, 11.071], [3.492, 11.847, 1.483], [0.488, 2.545, 1.351], [3.74, 8.504, 11.654], [0.069, 10.913, 0.261], [1.918, 11.778, 4.707], [0.782, 6.618, 1.815], [7.618, 2.326, 10.639], [11.145, 0.887, 4.181], [7.287, 4.909, 5.914], [2.84, 10.104, 2.96], [1.508, 0.554, 0.368], [6.674, 10.402, 10.709], [11.821, 12.145, 8.179], [5.191, 7.363, 10.137], [9.352, 0.106, 8.75], [9.491, 9.432, 11.587], [8.662, 3.06, 2.316], [9.959, 11.501, 2.885], [9.802, 3.214, 10.963], [0.931, 9.164, 1.801], [11.816, 7.844, 7.147], [8.875, 9.628, 5.581], [8.639, 10.252, 7.801], [6.759, 9.511, 4.437], [7.544, 1.162, 5.635], [2.932, 0.199, 6.836], [5.552, 6.453, 0.506], [9.048, 5.381, 2.821], [4.519, 10.739, 11.769], [10.637, 6.278, 1.21], [3.375, 3.295, 11.798], [5.208, 0.073, 8.135], [1.789, 4.283, 5.351], [1.941, 8.276, 8.023], [2.386, 1.428, 10.572], [9.309, 2.38, 4.534], [11.17, 9.338, 5.419], [7.206, 6.808, 7.318], [5.165, 4.279, 10.53], [8.395, 12.121, 10.989], [0.887, 3.897, 8.077], [5.926, 3.453, 0.944], [3.386, 6.53, 4.467], [0.545, 5.651, 10.699], [9.515, 4.693, 5.054], [5.805, 8.664, 6.559], [11.208, 9.472, 3.096], [10.301, 5.515, 11.009], [2.143, 10.64, 8.391], [7.205, 1.503, 8.258], [10.086, 12.01, 0.563]]}}, "structure_relaxed_by_dft": {"cubic_cell_side_angstrom": 12.198, "positions_angstrom": {"N": [[5.75, 5.116, 1.599], [4.354, 2.768, 1.026], [7.651, 6.528, 2.993], [7.01, 7.4, 0.429], [5.305, 4.406, 8.784], [10.645, 9.152, 10.279], [4.746, 6.931, 3.495], [4.95, 2.933, 6.272], [3.27, 4.791, 4.623], [4.337, 7.697, 0.927], [6.35, 8.949, 2.781], [6.413, 3.368, 11.419], [5.215, 5.891, 11.124], [0.402, 10.796, 9.037], [6.113, 4.778, 4.566], [4.692, 2.316, 3.857]], "O": [[1.173, 4.768, 9.427], [0.541, 5.273, 5.172], [7.14, 2.725, 1.788], [1.465, 2.787, 4.805], [2.055, 4.226, 6.987], [11.68, 4.419, 7.449]], "Si": [[4.694, 3.806, 4.798], [6.088, 5.804, 3.197], [1.579, 7.888, 10.419], [4.658, 8.4, 2.528], [1.431, 1.769, 3.482], [5.286, 1.459, 5.316], [7.589, 7.95, 1.984], [11.969, 11.551, 5.821], [0.058, 9.799, 10.423], [9.782, 8.521, 1.459], [6.277, 10.229, 8.271], [3.806, 1.848, 2.43], [1.488, 4.609, 0.457], [3.657, 11.801, 9.859], [10.359, 2.274, 0.774], [10.037, 8.518, 8.742], [6.102, 3.449, 7.497], [3.683, 7.383, 6.688], [8.673, 6.787, 9.465], [11.477, 5.541, 6.242], [5.078, 6.084, 8.162], [8.074, 11.524, 4.372], [1.227, 1.585, 8.47], [7.378, 8.097, 11.056], [3.5, 11.878, 1.454], [0.471, 2.551, 1.391], [3.692, 8.475, 11.637], [0.059, 10.923, 0.277], [1.974, 11.81, 4.759], [0.889, 6.646, 1.914], [7.646, 2.285, 10.694], [11.173, 0.907, 4.202], [7.303, 4.901, 5.93], [2.866, 10.15, 2.961], [1.487, 0.573, 0.363], [6.582, 10.34, 10.693], [11.754, 12.115, 8.208], [5.14, 7.342, 10.12], [9.329, 0.051, 8.765], [9.45, 9.545, 11.476], [8.691, 3.105, 2.317], [9.985, 11.517, 2.931], [9.951, 3.05, 10.788], [0.946, 9.206, 1.831], [11.786, 7.83, 7.128], [8.864, 9.634, 5.561], [8.605, 10.207, 7.795], [6.762, 9.562, 4.41], [7.701, 1.219, 5.656], [2.804, 0.175, 7.005], [5.537, 6.447, 0.503], [9.052, 5.435, 2.831], [4.439, 10.719, 11.744], [10.651, 6.337, 1.216], [3.376, 3.31, 11.791], [5.131, 0.08, 8.047], [1.814, 4.255, 5.373], [1.885, 8.24, 8.024], [2.37, 1.427, 10.576], [9.385, 2.452, 4.527], [11.155, 9.333, 5.39], [7.14, 6.767, 7.366], [5.168, 4.257, 10.528], [8.455, 11.916, 11.039], [0.895, 3.875, 8.098], [5.959, 3.484, 0.949], [3.305, 6.525, 4.368], [0.527, 5.632, 10.697], [9.535, 4.757, 5.056], [5.798, 8.63, 6.583], [11.183, 9.473, 3.069], [10.286, 5.417, 11.043], [2.068, 10.593, 8.426], [7.163, 1.491, 8.318], [10.115, 12.091, 0.649]]}}, "run_times": ["melt and quenches on learned NEPs in LAMMPS, and an anneal on PET-MAD-S 1.6, 6 runs (97 to 103 atoms): 3,481 to 3,842 s each on 4 vCPUs (AMD EPYC).", "r²SCAN+rVV10 relaxation in VASP, 6 runs (97 to 103 atoms): 436 to 1,806 s each on 16 vCPUs (AMD EPYC, Intel Xeon).", "r²SCAN response to a field in VASP, 3 runs (97 to 103 atoms): 1,542 to 3,824 s each on 16 vCPUs (AMD EPYC, Intel Xeon).", "r²SCAN response to a field in VASP (again, by damped steps, as the Born charges had missed their sum rule), 2 runs (97 to 103 atoms): 2,673 to 12,685 s each on 16 vCPUs (AMD EPYC, Intel Xeon).", "r²SCAN+rVV10 force constants in VASP, 3 runs (97 to 103 atoms): 787 to 1,319 s each on 16 vCPUs (AMD EPYC).", "r²SCAN+rVV10 elastic constants in VASP, 6 runs (97 to 103 atoms): 1,141 to 1,897 s each on 16 vCPUs (AMD EPYC, Intel Xeon).", "HSE06 levels in VASP, 4 runs (97 to 103 atoms): 127 to 189 s each on 16 vCPUs (AMD EPYC).", "r²SCAN optical spectrum in VASP, 4 runs (97 to 103 atoms): 439 to 869 s each on 16 vCPUs (AMD EPYC).", "r²SCAN response to a field in VASP, with no result: 110 s on 16 vCPUs (AMD EPYC)."]}